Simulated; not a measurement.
{"formula": "CdAl2S4", "space_group": "I-4", "property": "lattice thermal conductivity", "of": {"temperature_K": 600}, "method": {"name": "the phonons' Boltzmann equation with three-phonon, four-phonon and isotope scattering, and wave-like tunnelling between branches, on forces from r²SCAN", "program": "The DFT code, phono3py 4.13 and FourPhonon 1.3, with our own scripts for the force constants", "known_error": "In our test of r²SCAN near 300 K on 44 crystals that are bonded in three dimensions, it lay typically 13% above single crystals' measured values and 50% above polycrystals', and one in ten was off by a factor of 2."}, "notes": ["The conductivity is a mean over directions, for the perfect lattice as it is at 0 K, whether or not that survives to this temperature.", "The force constants were fitted to the forces in 206 randomly displaced supercells, with Born charges found by perturbation theory with r²SCAN.", "The strongest bonds set the cubic forces' share, which says little of a loosely held atom.", "The carriers' medians are weighted by the heat that each mode carries, and that of the free path needn't be the product of the other two. These medians follow whichever modes still carry the heat, so more scattering can raise them.", "Branches are counted from the lowest at each wavevector.", "The phonons' mesh has 1,694 wavevectors, and a listed mode's share of the heat is that of all its equivalent wavevectors together. The modes nearest Γ also stand for the longer waves that the mesh misses, so their shares, and those of the lowest frequencies, depend on the mesh. The four-phonon rates are sampled at random, so the lifetime and share of a mode that is scattered mostly that way can be far off.", "Tunnelling between branches is in the conductivity, and is left out of the shares of the heat and of the medians.", "Wavevectors q are in the reciprocal axes of the conventional cell.", "The remaining notes are on the crystal's structure and ground state.", "The gap in r²SCAN is typically 20 to 30% too narrow, by our tests."], "values": {"conductivity_W_per_m_K": 3.1, "conductivity_by_axis_W_per_m_K": {"a": 3.1, "b": 3.1, "c": 3.0}, "isotopically_pure_conductivity_W_per_m_K": 3.1, "conductivity_in_100_nm_grains_W_per_m_K": 1.8, "conductivity_by_axis_within_one_100_nm_grain_W_per_m_K": {"a": 1.8, "b": 1.8, "c": 1.8}, "frequency_below_which_heat_is_carried_in_100_nm_grains_cm-1": {"50%": 49, "90%": 148}, "percent_of_heat_by_the_lowest_three_branches_in_100_nm_grains": 77, "lattice_thermal_diffusivity_mm2_per_s": 1.8, "isochoric_heat_capacity_MJ_per_m3_K": 1.75, "heat_carriers": {"median_free_path_nm": 61, "median_speed_km_per_s": 2.6, "median_lifetime_ps": 23, "percent_of_heat_capacity_that_carries_half_the_heat": 0.43}, "frequency_below_which_heat_is_carried_cm-1": {"50%": 35, "90%": 112}, "percent_of_heat_by_frequency_cm-1": {"0 to 20": 16, "20 to 40": 42, "40 to 60": 20, "60 to 80": 8, "80 to 100": 2, "100 to 120": 3, "120 to 140": 2, "140 to 160": 1, "over 160": 5}, "percent_of_heat_by_branch": {"1": 33, "2": 28, "3": 26, "4": 2, "5": 2, "6": 3, "7 to 21": 6}, "modes_that_carry_the_most_heat": [{"branch": 3, "at": "q = (1/11, 0, 0)", "equivalent_wavevectors": 4, "frequency_cm-1": 24, "speed_km_per_s": 4.4, "lifetime_ps": 70, "percent_of_heat": 5.6}, {"branch": 1, "at": "q = (1/11, 0, 0)", "equivalent_wavevectors": 4, "frequency_cm-1": 15, "speed_km_per_s": 2.9, "lifetime_ps": 160, "percent_of_heat": 5.4}, {"branch": 3, "at": "q = (0, 0, 1/7)", "equivalent_wavevectors": 2, "frequency_cm-1": 21, "speed_km_per_s": 4.3, "lifetime_ps": 120, "percent_of_heat": 3.8}, {"branch": 3, "at": "q = (1/11, 0, 1/7)", "equivalent_wavevectors": 8, "frequency_cm-1": 35, "speed_km_per_s": 4.6, "lifetime_ps": 25, "percent_of_heat": 3.5}, {"branch": 2, "at": "q = (1/11, 0, 0)", "equivalent_wavevectors": 4, "frequency_cm-1": 17, "speed_km_per_s": 3.1, "lifetime_ps": 88, "percent_of_heat": 3.5}, {"branch": 2, "at": "q = (1/11, 0, 1/7)", "equivalent_wavevectors": 8, "frequency_cm-1": 24, "speed_km_per_s": 3.2, "lifetime_ps": 44, "percent_of_heat": 3.0}, {"branch": 1, "at": "q = (1/11, 0, 1/7)", "equivalent_wavevectors": 8, "frequency_cm-1": 14, "speed_km_per_s": 2.1, "lifetime_ps": 89, "percent_of_heat": 2.6}, {"branch": 3, "at": "q = (1/11, 1/11, 0)", "equivalent_wavevectors": 4, "frequency_cm-1": 36, "speed_km_per_s": 4.5, "lifetime_ps": 30, "percent_of_heat": 2.0}], "heat_capacity_weighted_anharmonic_linewidth_percent_of_frequency": 2.6, "cubic_forces_at_classical_thermal_displacements_percent_of_harmonic": 25, "four_phonon_percent_of_heat_carrying_phonons_scattering": 17, "tunnelling_percent_of_conductivity": 4}, "structure": {"cell": {"a": 5.597, "c": 10.163}, "sites": [["Cd", "2a", 0, 0, 0], ["Al", "2b", 0, 0, 0.5], ["Al", "2c", 0, 0.5, 0.25], ["S", "8g", 0.2361, 0.2202, 0.6339]], "relaxed_in": "r²SCAN", "starting_structure": "a measured one from the Crystallography Open Database"}, "ground_state": {"method": "r²SCAN", "program": "dft", "energy_above_hull_meV_per_atom": 0, "magnetic_order": "none"}, "notes_on_the_results": {"notes": ["The conductivity would be 20% higher without four-phonon scattering, and unchanged in the relaxation-time approximation.", "Our own correction for the longest sound waves, which phono3py's mesh samples poorly, gives 15% of the conductivity.", "The grains' walls are taken to scatter every phonon. The conductivity in grains includes 0.14 W/(m K) of tunnelling, which was calculated again with the walls' scattering added to the modes' widths. The values by axis within one grain include tunnelling.", "Tunnelling isn't calculated again for the mean values without four-phonon scattering and with one isotope of each element, but is held at 0.13 W/(m K).", "By the fitted force constants, the lowest optical mode at Γ is 91 cm⁻¹, moving the atoms mostly perpendicular to c, with 46% of its kinetic energy on S, 42% on Cd and 11% on Al; and the lowest mode of the waves that double the cell, at q = (1/2, 0, 1/2), is 48 cm⁻¹, moving the atoms mostly along c, with 66% of its kinetic energy on Cd and 25% on S. A mode can be low because its atoms are heavy, so these shares needn't show which atom is held most loosely.", "A separate calculation of its harmonic spectrum, by frozen waves, found no imaginary mode at its own wavevectors."]}, "run_times": {"this_property": ["Drawing of randomly displaced supercells: 1 s on 4 vCPUs (AMD EPYC).", "r²SCAN single point, 34 runs: from 8 s (35 atoms, 12 k-points) to 15 s (35 atoms, 24 k-points) on 16 vCPUs (AMD EPYC), summing to 5.2 min.", "r²SCAN single point, 176 runs: from 10 s (21 atoms, 18 k-points) to 27 s (35 atoms, 9 k-points) on 4 vCPUs (AMD EPYC), summing to 48 min.", "r²SCAN DFPT permittivity and Born charges with their ground state (7 atoms, 4×4×4 k-mesh, further k-points of its own for the field's response): 28 s on 4 vCPUs (AMD EPYC).", "phono3py and FourPhonon, phonon Boltzmann transport with three-phonon scattering and randomly sampled four-phonon processes, after a fit of force constants to given forces (7 atoms, 1,694 three-phonon q-points): 4.5 min on 16 vCPUs (Intel Xeon).", "Together these used 5.9 vCPU-hours."]}}